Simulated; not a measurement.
{"formula": "VFeCoSn", "space_group": "F-43m", "property": "magnetic ground state among collinear orders", "method": {"name": "r²SCAN", "program": "dft", "known_error": "On metals of V to Ni other than oxides and halides in our tests, it told rightly whether a magnet has a net moment or is an antiferromagnet in 82 of 96, made strong magnets' net moments 14% too large on average, and gave moments to 13 of 22 that have no magnetic order. Its competing phases and elements may have used any of our builds. Put on one zero, their energies agreed within 0.13 meV per atom in nine of ten, but about one magnetic run in fifty ended in another state."}, "notes": ["The moments are spins alone, and a site's is that within a sphere whose radius is about 0.4 of its atom's shortest bond.", "The values with spin–orbit coupling rest on a further run, with no atom moved and the spins started along c. All the others leave it out.", "The polarisation is averaged over about 0.1 eV.", "Moments that are too large can reverse the polarisation's sign, as they do in iron.", "r²SCAN puts the magnetic metals Cr, Fe and Co too low in energy beside many of their compounds, so one that has been made can seem unstable, most of all where that element is among its competing phases. r²SCAN puts grey tin, the reference for Sn, about 0.1 eV per atom too far below white tin, the metal (against the real difference in Mehl et al., arXiv:2010.07168). So a metal's formation energy can be about 0.1 eV too high for each Sn atom, as our fit to measured intermetallics also finds, with a wide scatter. That changes its energy above the hull only where elemental Sn is a competing phase.", "In our tests r²SCAN made most magnetic metals' net moments too large, a few by over half. A weak moment can be several times too large, and even a large one may not be real."], "caution": "Some of these results are doubtful; see the notes after them.", "structure": {"cell": {"a": 5.997}, "sites": [["V", "4a", 0, 0, 0], ["Fe", "4c", 0.25, 0.25, 0.25], ["Co", "4d", 0.75, 0.75, 0.75], ["Sn", "4b", 0.5, 0.5, 0.5]], "relaxed_in": "r²SCAN", "starting_structure": "a calculated one from the Alexandria database"}, "values": {"magnetic_order": "ferrimagnetic", "kind_of_order_is_decided_in_this_method": false, "net_moment_μB_per_formula_unit": 2.11, "magnetisation_T": 0.46, "site_moments_μB": {"V": -0.68, "Fe": 1.89, "Co": 1.2}, "spin_polarisation_at_fermi_level_percent": 1, "with_spin_orbit": {"sizes_of_spin_moments_μB": {"V": 0.68, "Fe": 1.89, "Co": 1.2}, "net_spin_moment_μB_per_formula_unit": 2.11}, "without_it_on_the_same_k_points": {"sizes_of_spin_moments_μB": {"V": 0.68, "Fe": 1.89, "Co": 1.2}, "net_spin_moment_μB_per_formula_unit": 2.11}, "list_of_orders": [{"order": "the ground state's order (spins opposed in all of the Fe–V pairs at 2.60 Å, all of the Co–V pairs at 2.60 Å and none of the Co–Fe pairs at 3.00 Å)", "energy_meV_per_magnetic_atom": 0}, {"order": "spins opposed in 3/4 of the Fe–V pairs at 2.60 Å, 1/4 of the Co–V pairs at 2.60 Å and half of the Co–Fe pairs at 3.00 Å", "energy_meV_per_magnetic_atom": 5.7}, {"order": "spins opposed in 1/3 of the Co–Fe pairs at 3.00 Å (no moment on V)", "energy_meV_per_magnetic_atom": 12.8}, {"order": "Fe opposed to V and Co (spins opposed in all of the Fe–V pairs at 2.60 Å, none of the Co–V pairs at 2.60 Å and all of the Co–Fe pairs at 3.00 Å) (1.4 μB on V and 1.5 μB on Co)", "energy_meV_per_magnetic_atom": 90}]}, "ground_state": {"method": "r²SCAN", "program": "dft", "energy_above_hull_meV_per_atom": 186}, "notes_on_the_results": {"notes": ["By their coarse meshes of k-points, the list's energies can be several meV off.", "The magnetic order is undecided, since the lowest states are too close to rank with confidence. One of them has opposed spins and no net moment, and the values are for another. Spins are opposed in all of the Co–V pairs at 2.60 Å and in all of the Fe–V pairs at 2.60 Å.", "This is the lowest state found from 16 collinear starts. The list's distances and energies, per V or Fe or Co atom, are from rougher runs with fewer k-points, on the structure relaxed from parallel spins. Some spins of a parallel start turned over by themselves, so there is no relaxed parallel state to compare with. The list leaves out further states, from +40 up."]}}